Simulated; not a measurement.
{"formula": "Cr3Mn", "space_group": "P4/mmm", "property": "magnetocrystalline anisotropy and orbital moments", "method": {"name": "r²SCAN with spin–orbit coupling, in the projected form, by second variation, summed by tetrahedra, without the spins' canting", "program": "dft", "known_error": "On 20 ferromagnetic metals in our tests, given their measured structures and orders, it had the measured easy direction for 16 and the anisotropy constant within a factor of two for 10, but another order can reverse its sign. r²SCAN has no unique form for spins that can tilt. On 60 random magnets with small cells, in the DFT code but with smearing, older PAW data and coarser k-meshes, the spin–orbit part in its multicollinear form, which we trust less, differed from the projected form's by a median of 21%, and had the other sign for 6."}, "notes": ["The anisotropy is for 0 K, and includes the dipolar energy. We haven't tested the orbital moments against measurements.", "The remaining notes are on the crystal's structure and ground state.", "r²SCAN puts the magnetic metals Cr, Fe and Co too low in energy beside many of their compounds, so one that has been made can seem unstable, most of all where that element is among its competing phases.", "r²SCAN can give a metal moments that are too large, or that the real one lacks, and can choose the wrong order.", "r²SCAN's large moments on Cr made several metals' volumes over 5% too large in our tests."], "structure": {"cell": {"a": 4.253, "c": 2.985}, "sites": [["Cr", "1a", 0, 0, 0], ["Cr", "2e", 0, 0.5, 0.5], ["Mn", "1c", 0.5, 0.5, 0]], "relaxed_in": "r²SCAN", "starting_structure": "a calculated one from the Alexandria database"}, "values": {"anisotropy_constant_MJ_per_m3": -0.062, "anisotropy_energy_meV_per_magnetic_atom": -0.0052, "easy_plane_at_right_angles_to": "c", "direction_is_clear_of_the_k_point_error": true, "spin_magnetisation_T": 0.2, "orbital_moments_μB": {"spins along c": {"Cr1": -0.013, "Cr2": -0.011, "Mn": 0.007}, "spins along a": {"Cr1": -0.013, "Cr2": -0.012, "Mn": 0.007}}}, "ground_state": {"method": "r²SCAN", "program": "dft", "energy_above_hull_meV_per_atom": 29, "magnetic_order": "ferrimagnetic"}, "notes_on_the_results": {"notes": ["In the calculated order, spins are opposed in all of the Cr1–Cr2 pairs at 2.60 Å and in all of the Cr2–Mn pairs at 2.60 Å. An element's sites are numbered as they come in the structure. The real crystal's pattern can be another.", "Spin–orbit coupling is added to the collinear state by second variation. In r²SCAN the spin moments within atomic spheres are Cr1 2.80, Cr2 −2.66, Mn 3.55 μB. The magnetic atoms are taken to be those of Cr1, Cr2 and Mn.", "The spins lie in the plane at right angles to c. Along c they cost 0.0052 meV per magnetic atom more, so K = −0.062 MJ/m³, to within about 0.007 from the k-points and how they are summed.", "In meV per magnetic atom, the energy along a less that along c is made of −0.0083 from spin–orbit coupling in second variation with smearing, +0.0000 from removing the smearing and +0.0031 from the dipolar fields between the atoms (without a sample's shape). Half the change in each element's spin–orbit energy is Cr −0.0018, Mn −0.0067. That splits what two elements cause together equally between them, and would add up to the first part if second order were exact.", "Orbital moments are means over a site's atoms, projected on orthogonalised (Löwdin) atomic orbitals, in second variation, and positive where parallel to the atom's spin.", "The anisotropy field 2|K|/M would be 0.79 T, but no field, magnetic hardness or energy product is given as a value where μ₀M is under 0.2 T.", "The dipolar part is summed over the spin density of the run without spin–orbit coupling. It leaves out each atom's field on itself, taking an atom to be all the points that lie nearest to it. With touching spheres as the atoms, it would be +0.0032 meV per magnetic atom, in place of +0.0031.", "In its projected form, r²SCAN sees the spin density only along the direction that is being tested, so a tilt of the spins away from that direction has no exchange field. Symmetry lets the spins cant when they lie along some of these directions. The projected form leaves out the energy of that canting, which can exceed the whole anisotropy, and reverse its sign.", "The finest k-mesh has 5,488 points. The directions' energies are summed on it by tetrahedra, which have no smearing but converge more slowly with the k-mesh. The density, the spin and orbital moments and the elements' shares have a Gaussian smearing of 0.1 eV. The PAW data and the cutoff, of 528 eV, are the defaults of the DFT code."]}, "run_times": {"this_property": ["r²SCAN single point (4 atoms, 686 k-points, spin-polarised): 11 s on 4 vCPUs (Intel Xeon).", "NumPy and SciPy, dipolar sum over the spin density: 2 s on 4 vCPUs (Intel Xeon).", "r²SCAN single point with force-theorem magnetic anisotropy, continued from the converged state (4 atoms, 686 k-points, 5,488-point k-mesh for the non-self-consistent bands, spin-polarised): 71 s on 4 vCPUs (Intel Xeon).", "Together these used 5.6 vCPU-minutes."]}}